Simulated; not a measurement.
{"formula": "RbCr(CO3)2", "space_group": "R-3", "property": "relaxed structure and formation energy", "method": {"name": "r²SCAN+U (U = 1 eV on Cr)", "program": "dft", "known_error": "On oxides and halides with a U in our tests, it missed measured formation enthalpies by 0.03 eV per atom and volumes by 1% on average. Its competing phases and elements may have used any of our builds. Put on one zero, their energies agreed within 0.13 meV per atom in nine of ten, but about one magnetic run in fifty ended in another state."}, "notes": ["A learned potential took the relaxation's first steps, and DFT finished it. No distortion of lower symmetry was looked for, except any that an order of spins or orbitals brings, so the crystal may be unstable against one.", "The hull is built from a list of measured and predicted phases of these elements, in the same method. Most of those were relaxed by a learned potential and then loosely by DFT, which in a few left the potential's cell as it was.", "The energies of the metals with a U, and of O₂, F₂ and Cl₂, each have a shift that is fitted to measured formation enthalpies.", "The formation energy is relative to bcc Rb, Cr's fitted energy, graphite and O₂'s fitted energy.", "Our list of phases has no other structure of this formula, so none was compared.", "In our tests on oxides, the gap in r²SCAN with a U missed measured ones by 0.5 eV on average, and was about as often too wide as too narrow.", "r²SCAN+U can choose the wrong magnetic order, or give one to a crystal that really has none."], "caution": "Some of these results are doubtful; see the notes after them.", "structure": {"cell": {"a": 4.795, "c": 19.295}, "sites": [["Rb", "3a", 0, 0, 0], ["Cr", "3b", 0, 0, 0.5], ["C", "6c", 0, 0, 0.2233], ["O", "18f", 0.0441, 0.4276, 0.8922]], "relaxed_in": "r²SCAN+U (U = 1 eV on Cr)", "before_relaxation": {"source": "a calculated one from the Alexandria database", "space_group": "R-3", "cell": {"a": 4.88, "c": 19.496}, "sites": [["Rb", "3a", 0, 0, 0], ["Cr", "3b", 0, 0, 0.5], ["C", "6c", 0, 0, 0.2237], ["O", "18f", 0.0458, 0.4303, 0.8927]]}}, "values": {"formation_energy_eV_per_atom": -1.913, "energy_above_hull_meV_per_atom": 0, "band_gap_eV": 3.23, "gap_is_direct": false, "least_direct_gap_eV": 3.29, "density_g_per_cm3": 3.34, "volume_Å3_per_atom": 12.81, "magnetic_order": "ferromagnetic", "kind_of_order_is_decided_in_this_method": false, "net_moment_μB_per_formula_unit": 3.0, "dimensions_of_bonding": 3, "is_polar": false, "nearest_neighbours_Å": {"C–O": 1.28, "Cr–O": 1.99, "Rb–O": 2.85}, "neighbours": {"Rb": "6 O at 2.85 Å [6 more O at 3.53 Å]", "Cr": "6 O at 1.99 Å [CrO₆ octahedron]", "C": "3 O at 1.28 Å", "O": "1 C at 1.28 Å, 1 Cr at 1.99 Å (C–O–Cr 130°) and 1 Rb at 2.85 Å"}, "lowest_mixture_of_other_formulas": [{"formula": "Rb2C2O5", "space_group": "P2_1", "share_of_atoms": 0.45, "formation_energy_eV_per_atom": -1.837, "structure_is_from": "our own calculations"}, {"formula": "CO2", "space_group": "Pa-3", "share_of_atoms": 0.3, "formation_energy_eV_per_atom": -1.463, "structure_is_from": "the Materials Project"}, {"formula": "Cr2O3", "space_group": "R-3c", "share_of_atoms": 0.25, "formation_energy_eV_per_atom": -2.375, "structure_is_from": "the Materials Project"}], "energy_above_that_mixture_meV_per_atom": -54}, "notes_on_the_results": {"notes": ["Through its 6 O, Cr shares corners with 6 C. Through its 3 O, C shares corners with 3 Cr. That count leaves out Rb.", "The relaxed crystal is itself among the listed phases, one from Alexandria.", "The magnetic order is undecided, since the lowest states are too close to rank with confidence.", "Occupations of the d shells' natural orbitals, out of 1 for each spin, with U = 1 eV on Cr: Cr, majority 0.98 × 2, 0.97, 0.29 × 2 and minority 0.22 × 2, 0.08 × 2, 0.07.", "The band gap is indirect, from a point near k = (0.5, −0.23, 1.13) to the zone-boundary point k = (0, 0.5, 1). Both edges of the gap belong to the majority spin. The least direct gap within one spin lies at the zone-boundary point k = (0.5, 0, 0.5). Here k is in the reciprocal axes of the conventional cell."]}, "run_times": {"relaxation_and_ground_state": ["The learned potential PET-OMat, first guess at the structure, which DFT may not use (10 atoms): 11 s on 4 vCPUs (AMD EPYC).", "r²SCAN+U single point, 7 runs (spin-polarised): from 6 s (10 atoms, 48 k-points, light settings) to 20 s (10 atoms, 320 k-points) on 4 vCPUs (Intel Xeon), summing to 74 s.", "r²SCAN+U single point, 5 runs (spin-polarised): from 8 s (20 atoms, 32 k-points, light settings) to 16 s (40 atoms, 16 k-points, light settings) on 16 vCPUs (Intel Xeon), summing to 52 s.", "r²SCAN+U relaxation (10 atoms, 81 k-points, spin-polarised, 6 steps): 8 s on 16 vCPUs (AMD EPYC).", "r²SCAN+U single point (10 atoms, 49 k-points, light settings): 8 s on 4 vCPUs (Intel Xeon).", "r²SCAN+U single point with band energies, 2 runs (10 atoms, 338 k-points, spin-polarised): 9 s (bands at 44 k-points) and 22 s (bands at 100 k-points) on 16 vCPUs (Intel Xeon).", "Together these used 30 vCPU-minutes."]}}